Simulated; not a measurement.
{"series": "Ions by the loss of a monomer from the dimer of MF3, in the gas", "what_changes": "the central atom, M", "about": "These values are gathered from the members' own records, and the series may have further members that aren't given here. A pair of members is compared in the methods that have both. The methods disagree on it if two put it in opposite orders, each by more than any stated margin, and it's otherwise too close to tell if one is within that margin. Signs are counted likewise. A percentage is null where the mean size is within the margin. Agreement between methods doesn't show that they're right.", "quantities": [{"quantity": "the threshold at 0 K of dissociative ionisation, in eV", "methods_and_checks": ["A threshold is the least energy that an electron has to bring for the parts at rest, with no barrier or resonance calculated, and a negative one means that the step gives out energy. Single points in PySCF, in a triple-zeta basis with diffuse functions (quadruple zeta for CCSD(T)), on ωB97X-D3(BJ) structures, with a shared spin–orbit shift and, unless the value is vertical, zero-point energy. A member may never have been made. Each ion has the lowest form that any start reached. Other isomers weren't searched for, and may lie lower. The check that follows covers only the members that are marked as within it. On 16 measured thresholds of dissociative ionisation (of halomethanes, three hydrides and three carbonyls), ωB97M-V is off by a mean of 0.25 eV (2.1%), which passes the limit of 3% that was set beforehand, as do its trends."], "members": [{"member": "e⁻ + [AlF3]2 → AlF3⁺ + AlF3 + 2 e⁻", "note": "ωB97M-V is 0.46 eV from CCSD(T) for this value, so the main value is unsure.", "ωB97M-V": 16.24, "PBE0-D3(BJ)": 16.03, "r²SCAN-D4": 15.93, "B2GP-PLYP-D3(BJ)": 16.49, "CCSD(T)": 16.71}, {"member": "e⁻ + [GaF3]2 → GaF3⁺ + GaF3 + 2 e⁻", "ωB97M-V": 15.58, "PBE0-D3(BJ)": 15.33, "r²SCAN-D4": 15.3, "B2GP-PLYP-D3(BJ)": 15.86}, {"member": "e⁻ + [InF3]2 → InF3⁺ + InF3 + 2 e⁻", "ωB97M-V": 15.02, "PBE0-D3(BJ)": 14.73, "r²SCAN-D4": 14.68, "B2GP-PLYP-D3(BJ)": 15.3}], "agreement": {"margin": 0.05, "all methods": {"on_each_member's_sign": {"agree": 3, "disagree": 0}, "on_each_pair's_order": {"agree": 3, "disagree": 0}}, "PBE0-D3(BJ) against ωB97M-V": {"on_each_member's_sign": {"agree": 3, "disagree": 0}, "on_each_pair's_order": {"agree": 3, "disagree": 0}, "mean_difference": -0.25, "mean_absolute_difference_as_percent_of_the_mean_size": 1.6, "mean_absolute_difference_in_changes_between_members_as_percent_of_their_mean_size": 6.6}, "r²SCAN-D4 against ωB97M-V": {"on_each_member's_sign": {"agree": 3, "disagree": 0}, "on_each_pair's_order": {"agree": 3, "disagree": 0}, "mean_difference": -0.31, "mean_absolute_difference_as_percent_of_the_mean_size": 2.0, "mean_absolute_difference_in_changes_between_members_as_percent_of_their_mean_size": 4.9}, "B2GP-PLYP-D3(BJ) against ωB97M-V": {"on_each_member's_sign": {"agree": 3, "disagree": 0}, "on_each_pair's_order": {"agree": 3, "disagree": 0}, "mean_difference": 0.27, "mean_absolute_difference_as_percent_of_the_mean_size": 1.7, "mean_absolute_difference_in_changes_between_members_as_percent_of_their_mean_size": 2.5}}}, {"quantity": "the threshold at 0 K of dissociative attachment, with the electron on what remains, in eV", "methods_and_checks": ["A threshold is the least energy that an electron has to bring for the parts at rest, with no barrier or resonance calculated, and a negative one means that the step gives out energy. Single points in PySCF, in a triple-zeta basis with diffuse functions (quadruple zeta for CCSD(T)), on ωB97X-D3(BJ) structures, with a shared spin–orbit shift and, unless the value is vertical, zero-point energy. A member may never have been made. Each ion has the lowest form that any start reached. Other isomers weren't searched for, and may lie lower. Thresholds of attachment aren't checked against measurements."], "members": [{"member": "e⁻ + [AlF3]2 → AlF3⁻ + AlF3", "ωB97M-V": 1.25, "PBE0-D3(BJ)": 1.0, "r²SCAN-D4": 1.1, "B2GP-PLYP-D3(BJ)": 1.18, "CCSD(T)": 1.21}, {"member": "e⁻ + [GaF3]2 → GaF3⁻ + GaF3", "ωB97M-V": -0.1, "PBE0-D3(BJ)": -0.2, "r²SCAN-D4": -0.12, "B2GP-PLYP-D3(BJ)": 0.0}, {"member": "e⁻ + [InF3]2 → InF3⁻ + InF3", "ωB97M-V": -0.39, "PBE0-D3(BJ)": -0.53, "r²SCAN-D4": -0.44, "B2GP-PLYP-D3(BJ)": -0.35}], "agreement": {"margin": 0.05, "all methods": {"on_each_member's_sign": {"agree": 2, "disagree": 0, "too_close_to_tell": 1}, "on_each_pair's_order": {"agree": 3, "disagree": 0}}, "PBE0-D3(BJ) against ωB97M-V": {"on_each_member's_sign": {"agree": 3, "disagree": 0}, "on_each_pair's_order": {"agree": 3, "disagree": 0}, "mean_difference": -0.163, "mean_absolute_difference_as_percent_of_the_mean_size": 28.2, "mean_absolute_difference_in_changes_between_members_as_percent_of_their_mean_size": 9.1}, "r²SCAN-D4 against ωB97M-V": {"on_each_member's_sign": {"agree": 3, "disagree": 0}, "on_each_pair's_order": {"agree": 3, "disagree": 0}, "mean_difference": -0.0733, "mean_absolute_difference_as_percent_of_the_mean_size": 12.6, "mean_absolute_difference_in_changes_between_members_as_percent_of_their_mean_size": 7.9}, "B2GP-PLYP-D3(BJ) against ωB97M-V": {"on_each_member's_sign": {"agree": 2, "disagree": 0, "too_close_to_tell": 1}, "on_each_pair's_order": {"agree": 3, "disagree": 0}, "mean_difference": 0.0233, "mean_absolute_difference_as_percent_of_the_mean_size": 12.1, "mean_absolute_difference_in_changes_between_members_as_percent_of_their_mean_size": 10.4}}}]}